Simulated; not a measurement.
{"formula": "Zn3(HPO4)(SeO3)2·H2O", "space_group": "P-1", "property": "relaxed structure and formation energy", "method": {"name": "r²SCAN", "program": "dft", "known_error": "On oxides and halides in our tests, it missed measured formation enthalpies by 0.07 eV per atom and volumes by 1% on average. Its competing phases and elements may have used any of our builds. Put on one zero, their energies agreed within 0.13 meV per atom in nine of ten, but about one magnetic run in fifty ended in another state."}, "notes": ["The hull is built from a list of measured and predicted phases of these elements, in the same method. Most of those were relaxed by a learned potential and then loosely by DFT, which in a few left the potential's cell as it was.", "A label such as Zn1 counts that element's sites, in the structure's order.", "Our list of phases has no other structure of this formula, so none was compared.", "The gap in r²SCAN is typically 20 to 30% too narrow, by our tests."], "values": {"formation_energy_eV_per_atom": -1.44, "energy_above_hull_meV_per_atom": 0, "cohesive_energy_eV_per_atom": 4.0, "band_gap_eV": 4.81, "gap_is_direct": false, "least_direct_gap_eV": 4.9, "density_g_per_cm3": 4.05, "volume_Å3_per_atom": 11.57, "magnetic_order": "none", "dimensions_of_bonding": 3, "is_polar": false, "nearest_neighbours_Å": {"H–O": 0.97, "P–O": 1.53, "Se–O": 1.7, "Zn–O": 1.98}, "neighbours": {"Zn1, Zn2 and Zn3": "6 O at 2.01 to 2.21 Å [ZnO₆ octahedron, uneven bonds, angles 71 to 104°]", "Zn4": "6 O (4 at 1.98 to 2.05 and 2 at 2.36 to 2.47 Å)", "H1": "1 O at 0.97 Å, facing 1 O at 2.09 Å (O–H···O 162°)", "H2 and H3": "1 O at 0.98 to 1.02 Å, facing 1 O at 1.52 to 1.71 Å (O–H···O 167 to 170°)", "P": "4 O (2 at 1.53, 1 at 1.54 and 1 at 1.57 Å)", "Se1 and Se2": "3 O at 1.70 to 1.73 Å [SeO₃ trigonal pyramid]", "O1": "1 Se at 1.72 Å and 3 Zn (1 at 2.03, 1 at 2.36 and 1 at 2.47 Å)", "O2, O4, O8 and O9": "1 Se at 1.70 to 1.73 Å and 2 Zn at 2.01 to 2.21 Å", "O3": "2 H at 0.97 and 0.98 Å (109° apart) and 1 Zn at 2.10 Å", "O5 and O10": "1 P at 1.53 to 1.54 Å and 2 Zn at 2.04 to 2.15 Å", "O6": "1 H at 1.52 Å (bonded to another atom), 1 P at 1.53 Å and 1 Zn at 2.15 Å (P–O–Zn 129°)", "O7": "1 Se at 1.70 Å and 1 Zn at 1.98 Å (Se–O–Zn 130°)", "O11": "1 H at 1.02 Å and 1 P at 1.57 Å"}, "shortest_distances_of_other_pairs_Å": {"Zn–Zn": 3.18}, "lowest_mixture_of_other_formulas": [{"formula": "ZnSeO3", "space_group": "Pbca", "share_of_atoms": 0.5, "formation_energy_eV_per_atom": -1.193, "structure_is_from": "the Materials Project"}, {"formula": "ZnHPO4·H2O", "space_group": "P-1", "share_of_atoms": 0.5, "formation_energy_eV_per_atom": -1.683, "structure_is_from": "the Materials Project"}], "energy_above_that_mixture_meV_per_atom": -2}, "measured": ["The calculation began from the structure of COD 1561122 (doi:10.1016/j.jssc.2018.03.033).", "Measured: volume 11.59 Å³/atom (293 K, diffraction)."], "structure": {"cell": {"a": 7.856, "b": 8.049, "c": 8.827, "alpha": 66.28, "beta": 68.69, "gamma": 69.78}, "sites": [["Zn", "1a", 0, 0, 0], ["Zn", "1h", 0.5, 0.5, 0.5], ["Zn", "2i", 0.0296, 0.6649, 0.805], ["Zn", "2i", 0.1719, 0.3056, 0.5836], ["H", "2i", 0.1267, 0.9652, 0.3011], ["H", "2i", 0.1857, 0.0534, 0.4008], ["H", "2i", 0.414, 0.8911, 1.0254], ["P", "2i", 0.3165, 0.2451, 0.8868], ["Se", "2i", 0.214, 0.5683, 0.2175], ["Se", "2i", 0.3406, 0.8431, 0.6905], ["O", "2i", 0.0454, 0.44, 0.3299], ["O", "2i", 0.0604, 0.7769, 0.2354], ["O", "2i", 0.1442, 0.0793, 0.2995], ["O", "2i", 0.1452, 0.8217, 0.865], ["O", "2i", 0.1587, 0.3943, 0.9537], ["O", "2i", 0.264, 0.0571, 0.9588], ["O", "2i", 0.2729, 0.0568, 0.5511], ["O", "2i", 0.2959, 0.7026, 0.6145], ["O", "2i", 0.3098, 0.4908, 0.3855], ["O", "2i", 0.3632, 0.3063, 0.6898], ["O", "2i", 0.4927, 0.2319, 0.9386]], "relaxed_in": "r²SCAN", "before_relaxation": {"source": "a measured one from the Crystallography Open Database", "space_group": "P-1", "cell": {"a": 7.865, "b": 8.068, "c": 8.846, "alpha": 65.83, "beta": 68.63, "gamma": 69.54}, "sites": [["Zn", "1a", 0, 0, 0], ["Zn", "1h", 0.5, 0.5, 0.5], ["Zn", "2i", 0.0291, 0.665, 0.8045], ["Zn", "2i", 0.1735, 0.3028, 0.582], ["H", "2i", 0.0749, 0.9957, 0.3183], ["H", "2i", 0.158, 0.0869, 0.3806], ["H", "2i", 0.482, 0.877, 0.979], ["P", "2i", 0.3232, 0.2411, 0.8894], ["Se", "2i", 0.2147, 0.5683, 0.2183], ["Se", "2i", 0.3392, 0.8415, 0.6914], ["O", "2i", 0.0538, 0.4344, 0.3297], ["O", "2i", 0.06, 0.7741, 0.2335], ["O", "2i", 0.141, 0.0755, 0.3022], ["O", "2i", 0.1458, 0.8236, 0.8622], ["O", "2i", 0.1586, 0.3923, 0.9542], ["O", "2i", 0.2631, 0.0549, 0.9598], ["O", "2i", 0.277, 0.0534, 0.553], ["O", "2i", 0.2964, 0.7034, 0.616], ["O", "2i", 0.3072, 0.4953, 0.3856], ["O", "2i", 0.3621, 0.3069, 0.6886], ["O", "2i", 0.4903, 0.2326, 0.9359]]}}, "notes_on_the_results": {"notes": ["DFT reaches this structure both by itself and after a learned potential has taken the relaxation's first steps. No distortion of lower symmetry was looked for, except any that an order of spins or orbitals brings, so the crystal may be unstable against one.", "Through its 6 O, each Zn shares edges with 0 to 2 Zn and 0 to 2 Se, and corners with 2 to 4 Zn (Zn–O–Zn 114 to 135°), 1 to 2 P and 1 to 4 Se. Through its 4 O, P shares corners with 5 Zn. Through its 3 O, Se1 shares edges with 2 Zn, and corners with 3 Zn. Through its 3 O, Se2 shares an edge with 1 Zn, and corners with 3 Zn.", "The formation energy is relative to hcp Zn, H₂ molecules, black P (measured enthalpies usually start from red P or else from white P, which lies higher), trigonal Se and O₂ molecules.", "The relaxed crystal is itself among the listed phases, and the Materials Project or the COD lists a sample in its space group.", "No moments survive from a start with parallel spins.", "The band gap is indirect, from the zone-boundary point k = (0, 0.5, 0.5) to a point near k = (0.33, 0.33, 0.44). The least direct gap lies at a point near k = (0.26, 0.4, 0.62). Here k is in the reciprocal axes of the conventional cell."]}, "run_times": {"relaxation_and_ground_state": ["The learned potential PET-MAD, first guess at the structure, which DFT may not use (40 atoms): 21 s on 4 vCPUs (AMD EPYC).", "r²SCAN single point, 3 runs (40 atoms): from 17 s (3×3×3 k-mesh, spin-polarised) to 28 s (100 k-points) on 16 vCPUs (AMD EPYC), summing to 63 s.", "r²SCAN relaxation, 2 runs (40 atoms, 3×3×3 k-mesh): 23 s (8 steps) and 29 s (9 steps) on 16 vCPUs (AMD EPYC).", "r²SCAN single point with band energies, 3 runs (40 atoms, 3×3×3 k-mesh): from 14 s (bands at 15 k-points) to 30 s (bands at 106 k-points) on 16 vCPUs (AMD EPYC), summing to 62 s.", "Together these used 49 vCPU-minutes."]}}